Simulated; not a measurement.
{"formula": "Cs2RbVOF5", "space_group": "I4mm", "property": "refractive index and optical absorption", "method": {"name": "r²SCAN+U by independent particles, moved to HSE06's gap, without excitons, local fields, phonons or spin–orbit coupling", "program": "dft", "known_error": "We have no test on magnets, and in our tests on 54 other crystals with direct gaps over 1.2 eV, it missed the refractive index measured below the gap by 3% on average."}, "notes": ["In a magnet one shift for all transitions is crude, and those within an ion's own shell, which colour many such crystals, are missing.", "The onsets share the error of HSE06's gap. In our tests on seven magnetic oxides of Ti or V, HSE06's gap was 0.9 to 2.2 eV wider than the measured one.", "Coordinates of k are in the reciprocal axes of the conventional cell.", "The remaining notes are on the crystal's structure and ground state.", "In our tests on five chlorides and bromides, the gap in r²SCAN with a U was up to 1.5 eV too narrow. We have tested no fluoride, whose gap may be several eV too narrow.", "r²SCAN+U can choose the wrong magnetic order, or give one to a crystal that really has none.", "A U can give moments to a compound with one d electron that really has none, as it does the metal SrVO₃, and VO₂, whose ions really pair."], "caution": "The crystal's structure or ground state is in some doubt; see the notes after the results.", "values": {"refractive_index_at_long_wavelengths": 1.56, "electronic_permittivity": 2.44, "refractive_index_at_589_nm": 1.58, "refractive_index_at_589_nm_by_polarisation": {"across c": 1.53, "along c": 1.66}, "birefringence_at_long_wavelengths": 0.118, "birefringence_at_589_nm": 0.129, "abbe_number": 60, "onset_of_direct_absorption_at_1_per_μm_eV": 6.54, "onset_above_band_gap_eV": 2.38, "onset_of_direct_absorption_at_10_per_μm_eV": 6.58, "direct_absorption_at_589_nm_per_μm": 0, "efficiency_of_an_ideal_solar_cell_0.5_μm_thick_by_direct_absorption_percent": 0.0}, "structure": {"cell": {"a": 6.515, "c": 9.13}, "sites": [["Cs", "4b", 0, 0.5, 0], ["Rb", "2a", 0, 0, 0.2497], ["V", "2a", 0, 0, 0.7626], ["O", "2a", 0, 0, 0.9427], ["F", "2a", 0, 0, 0.541], ["F", "8c", 0.2097, 0.2097, 0.7395]], "relaxed_in": "r²SCAN+U (U = 1 eV on V)", "starting_structure": "a calculated one from the Open Quantum Materials Database"}, "ground_state": {"method": "r²SCAN+U", "program": "dft", "energy_above_hull_meV_per_atom": 0, "magnetic_order": "ferromagnetic", "kind_of_order_is_decided_in_this_method": false}, "notes_on_the_results": {"notes": ["Every transition is moved up by 1.83 eV, which makes the least direct gap 4.16 eV, as in HSE06. That is also its band gap.", "The transition across r²SCAN+U's least direct gap, at the zone-boundary point k = (0.5, 0.5, 0), is forbidden or nearly so: its Kane energy 2|p|²/m is under 0.01 eV. No transition at that point up to 3.0 eV higher has a mean Kane energy of 1 eV.", "Direct absorption that is under 1 per μm, but can still matter in a thick piece, begins at the least direct gap of 4.16 eV.", "Some polarisation reaches 1 per μm at 6.53 eV, and at 6.65 eV all of them do, a spread of 0.12 eV. By axis, it is first reached at 6.65 eV across c and 6.53 eV along c.", "Up to 11 eV, the mean ε₂, smoothed by 0.1 eV, has 6 peaks, of which the lowest in energy and the most prominent are 2.0 at 6.7 eV, 1.5 at 7.5 eV, 1.3 at 8.1 eV and 1.9 at 9.3 eV.", "The remaining notes are on the crystal's structure and ground state.", "The magnetic order is undecided, since the lowest states are too close to rank with confidence.", "The gap depends on the order: in r²SCAN+U and on the same k-points, another state, with opposed spins and no net moment, has a gap that is 0.08 eV wider."]}, "run_times": {"this_property": ["HSE06 single point with band energies (10 atoms, 75 k-points, bands at 4 k-points, spin-polarised): 52 s on 16 vCPUs (Intel Xeon).", "r²SCAN+U single point with independent-particle optics (10 atoms, 192 k-points, 48-point k-mesh for the optics, 85 bands, k·p interpolation between the k-points, spin-polarised): 1.8 min on 4 vCPUs (Intel Xeon).", "r²SCAN+U single point with independent-particle optics (10 atoms, 192 k-points, 1 k-point for the optics, 22 empty bands, spin-polarised): 88 s on 4 vCPUs (Intel Xeon).", "Together these used 27 vCPU-minutes."]}}